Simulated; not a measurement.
{"material": "amorphous SiO₂/largely crystalline HfO₂ with an oxide layer of 75% Ac and 25% Ga", "family": "dipole layers between amorphous silica and largely crystalline hafnia", "design": {"dopant": "Ac", "codopant": "Ga", "share": 25}, "added_cations_1e14_per_cm2": {"Ac": 5.44, "Ga": 1.81}, "method": "Learned potentials made this structure. NEP89 quenched the two films, and PET-MAD relaxed them, and then, with every mass set to 25 u, melted the middle of the stack at 5000 K, held it at 3200 K for 4.5 ps, cooled it to 1400 K in 9 ps and then to 100 K, and relaxed it. r²SCAN at 500 eV (PAW, Γ point, dipole correction) then relaxed it for up to 12 steps, towards 0.12 eV/Å. Atoms tagged 0 stayed where the potentials put them, and those tagged 2 moved as one body. The undoped stacks' and crystalline oxides' values were calculated beforehand in the DFT code, with the same PAW files. A threshold shift is the vacuum step of a blank, which is the same stack with a layer of HfO₂, less this stack's.", "check_against_measurements": "This method missed its check: for six elements, differences between mean shifts were 0.32 V off, where 0.25 was allowed and predicting no change gives 0.44. That supports a large change's direction, and not its size. The other quantities are unchecked. No measured shift was compared for Ac. No measured shift was compared for Ga.", "limits": "There is no silicon channel, gate metal or fixed charge, and the layer was put at the interface by hand. The potentials have no explicit long-range electrostatics. PET-MAD's energies favour large dipoles more than r²SCAN's do, so it probably exaggerates differences between layers. The slab's free faces can set its gap. The melt's height is fixed by an assumed volume for each oxide, which the added thickness mostly repeats.", "note": "This is one small glass. Its step scatters from glass to glass by 0.6 to 1.2 V, depending on the layer, so only the mean of many is a prediction. A state's shares are as the DFT code divides it among the atoms, and another division would give other shares.", "zero_of_the_shifts": "The blank only adds HfO₂ to HfO₂, which should shift nothing, yet its vacuum step lies 0.26 ± 0.05 V from that of the stack with no layer, for an unknown cause. So the zero of these shifts is unsure by about that much, and those from the blank were mostly more negative than the measured ones.", "threshold_shift_of_all_cells_V": {"mean": -0.491, "standard_error": 0.072, "cells": 126, "mean_from_the_stack_with_no_layer": -0.238}, "r2SCAN": {"vacuum_step_hafnia_less_silica_eV": -1.922, "slab_gap_eV": 3.824, "highest_filled_state_shares": {"O": 0.94, "Si": 0.04, "Hf": 0.0, "Ac": 0.02, "Ga": 0.0}, "lowest_empty_state_shares": {"O": 0.55, "Si": 0.01, "Hf": 0.35, "Ac": 0.05, "Ga": 0.05}, "threshold_shift_V": 0.868, "largest_force_left_eV_per_angstrom": 0.107, "dopants": {"Ac": {"effective_coordination_number": 6.0, "oxygen_bond_angstrom": 2.542, "share_of_its_oxygens_on_Si": 0.41, "share_of_its_oxygens_on_Hf": 0.56}, "Ga": {"effective_coordination_number": 3.71, "oxygen_bond_angstrom": 1.835, "share_of_its_oxygens_on_Si": 0.33, "share_of_its_oxygens_on_Hf": 0.33}}, "Si_O_Si_bridges": 42, "oxygens_on_one_Si": 12, "O_O_bonds": 0}, "structure_from_the_learned_potentials": {"cell_angstrom": [10.5, 10.5, 30.0], "elements": "O Si O O O Si Si Si Si O O Si O O Si O O Si O O O Si O O O O O Si Si Si O O O O O Si O Si O Si O O O Si Si O O O Si Si O O Si O Si O O O O O O Si O O Si O O O O O O Si Hf O O Hf O Hf O Hf O O Hf O Hf O O O O O Hf Hf Hf O O Hf O O O Hf O Hf O Hf O O O O Hf Hf Hf Hf O Hf O O O Hf O O O O O Hf O Hf O O O O Hf O O O O Hf O O O O O Hf O O O Ac O O Ac Ga O Ac Ga O O O O Ac O O Ac O Ac O", "tags": "00010110100001111010110111100011010001011100000110011110100001100101011122221121112222111111222122112222111122111222211221212211111221112122221111111111111111111111", "positions_angstrom": [[9.705, 2.914, 5.486], [5.353, 4.503, 6.897], [2.316, 9.972, 6.011], [6.198, 3.641, 10.784], [0.91, 6.389, 7.826], [2.462, 6.555, 17.604], [5.817, 10.453, 11.688], [0.956, 6.766, 6.227], [1.748, 8.424, 11.177], [6.154, 0.969, 8.092], [7.594, 1.298, 5.924], [10.492, 2.656, 8.636], [0.578, 3.699, 7.541], [7.774, 8.741, 10.187], [4.937, 2.71, 11.228], [1.501, 7.471, 9.949], [1.718, 9.983, 10.652], [9.18, 1.547, 6.262], [5.234, 10.014, 10.246], [6.654, 5.392, 6.517], [0.512, 5.274, 11.854], [3.956, 8.493, 13.136], [1.204, 1.643, 9.014], [4.449, 7.217, 13.99], [2.665, 7.951, 16.807], [5.158, 1.364, 12.178], [3.768, 6.316, 18.58], [7.882, 5.614, 7.523], [3.874, 9.891, 6.547], [2.011, 6.292, 9.012], [3.01, 9.428, 14.086], [6.52, 6.253, 10.229], [5.508, 2.968, 6.38], [0.575, 7.965, 12.192], [10.183, 0.298, 5.913], [0.75, 9.684, 6.476], [4.953, 0.424, 5.845], [7.853, 7.171, 9.856], [9.308, 1.839, 7.861], [1.036, 4.068, 10.898], [9.772, 10.481, 10.273], [4.224, 3.593, 12.396], [0.666, 5.363, 5.404], [6.073, 1.426, 6.527], [3.725, 6.947, 6.71], [9.153, 5.271, 6.678], [5.13, 4.514, 8.518], [2.049, 4.878, 9.821], [10.141, 6.608, 12.089], [10.303, 4.247, 6.219], [4.221, 5.457, 6.252], [10.255, 3.504, 9.997], [0.737, 0.097, 9.474], [8.77, 9.211, 12.605], [6.33, 4.739, 9.612], [3.804, 10.355, 8.111], [9.546, 6.432, 13.58], [2.442, 7.147, 5.774], [4.506, 8.368, 6.472], [0.769, 9.697, 8.109], [0.193, 8.203, 6.01], [8.499, 9.385, 14.23], [9.834, 8.976, 14.995], [7.91, 7.113, 8.173], [4.909, 0.551, 9.061], [3.213, 8.131, 11.768], [7.689, 4.542, 8.744], [4.404, 1.944, 9.862], [3.37, 6.848, 8.306], [7.29, 8.408, 14.865], [9.072, 6.664, 10.833], [8.531, 9.837, 11.121], [0.908, 6.64, 24.157], [0.9, 2.638, 22.589], [0.908, 5.164, 22.773], [4.406, 1.386, 24.17], [2.291, 1.523, 20.082], [4.564, 1.892, 16.655], [2.658, 5.49, 24.59], [0.918, 2.957, 20.416], [6.206, 9.05, 20.969], [6.051, 3.248, 16.336], [6.156, 4.05, 23.063], [6.158, 0.238, 24.596], [0.904, 1.383, 24.169], [7.904, 10.417, 22.775], [6.137, 3.512, 20.716], [4.5, 8.925, 18.885], [2.66, 3.878, 20.956], [10.128, 3.876, 15.71], [4.242, 7.486, 20.412], [4.198, 2.661, 20.42], [7.907, 6.639, 24.16], [4.403, 7.887, 22.582], [0.906, 10.418, 22.768], [9.805, 5.338, 18.345], [2.655, 2.68, 24.544], [7.901, 2.64, 22.584], [3.323, 3.235, 15.522], [9.502, 10.371, 19.315], [6.159, 7.929, 24.537], [7.906, 1.388, 24.168], [4.407, 10.414, 22.781], [2.656, 4.048, 23.068], [7.626, 1.088, 19.53], [5.818, 6.61, 16.494], [2.693, 9.065, 20.894], [4.239, 3.12, 18.479], [6.156, 9.301, 23.065], [9.655, 9.304, 23.054], [6.175, 10.186, 19.216], [1.451, 3.401, 16.431], [9.929, 1.539, 20.32], [4.407, 6.634, 24.165], [2.65, 7.932, 24.535], [9.649, 2.684, 24.546], [7.902, 7.889, 22.575], [0.966, 7.761, 20.394], [9.391, 6.553, 19.86], [9.657, 5.495, 24.587], [4.406, 5.163, 22.774], [7.441, 5.185, 14.707], [9.657, 7.935, 24.525], [2.9, 10.331, 19.273], [4.403, 2.636, 22.584], [2.655, 9.3, 23.06], [2.508, 6.621, 20.786], [0.679, 3.689, 18.41], [6.144, 6.564, 20.154], [9.643, 8.964, 20.921], [7.797, 7.691, 20.518], [9.658, 0.24, 24.585], [6.156, 5.488, 24.588], [0.946, 9.464, 19.019], [1.229, 1.649, 15.46], [8.097, 2.828, 20.41], [2.652, 0.238, 24.588], [9.684, 0.46, 17.462], [7.906, 5.167, 22.772], [0.908, 7.889, 22.571], [6.153, 2.681, 24.539], [9.654, 4.052, 23.069], [6.023, 0.451, 17.326], [7.885, 8.986, 18.939], [2.167, 5.323, 16.591], [8.142, 1.863, 16.282], [4.596, 0.858, 15.032], [7.352, 0.407, 11.45], [5.003, 4.899, 14.368], [7.449, 6.807, 15.71], [5.349, 9.34, 12.764], [1.054, 9.774, 16.155], [9.297, 5.22, 14.85], [8.03, 0.398, 14.577], [1.046, 6.654, 18.515], [9.705, 4.003, 20.94], [8.973, 6.177, 16.686], [4.86, 8.978, 15.998], [4.692, 0.768, 20.033], [3.117, 0.476, 17.401], [2.805, 1.612, 13.46], [8.255, 3.977, 18.676], [5.825, 4.948, 18.257], [1.631, 2.912, 11.822]]}, "structure_after_r2SCAN": {"cell_angstrom": [10.5, 10.5, 30.0], "elements": "O Si O O O Si Si Si Si O O Si O O Si O O Si O O O Si O O O O O Si Si Si O O O O O Si O Si O Si O O O Si Si O O O Si Si O O Si O Si O O O O O O Si O O Si O O O O O O Si Hf O O Hf O Hf O Hf O O Hf O Hf O O O O O Hf Hf Hf O O Hf O O O Hf O Hf O Hf O O O O Hf Hf Hf Hf O Hf O O O Hf O O O O O Hf O Hf O O O O Hf O O O O Hf O O O O O Hf O O O Ac O O Ac Ga O Ac Ga O O O O Ac O O Ac O Ac O", "tags": "00010110100001111010110111100011010001011100000110011110100001100101011122221121112222111111222122112222111122111222211221212211111221112122221111111111111111111111", "positions_angstrom": [[9.705, 2.914, 5.486], [5.353, 4.503, 6.897], [2.316, 9.972, 6.011], [6.228, 3.643, 10.759], [0.91, 6.389, 7.826], [2.597, 6.768, 17.44], [5.86, 10.531, 11.665], [0.956, 6.766, 6.227], [1.823, 8.463, 11.115], [6.154, 0.969, 8.092], [7.594, 1.298, 5.924], [10.492, 2.656, 8.636], [0.578, 3.699, 7.541], [7.747, 8.791, 10.126], [4.926, 2.749, 11.159], [1.503, 7.492, 9.914], [1.762, 10.018, 10.607], [9.18, 1.547, 6.262], [5.246, 10.038, 10.249], [6.654, 5.392, 6.517], [0.496, 5.33, 11.824], [3.982, 8.596, 13.025], [1.204, 1.643, 9.014], [4.442, 7.347, 13.923], [2.76, 8.183, 16.682], [5.196, 1.438, 12.127], [3.887, 6.562, 18.442], [7.882, 5.614, 7.523], [3.874, 9.891, 6.547], [2.011, 6.292, 9.012], [3.023, 9.591, 13.883], [6.549, 6.269, 10.236], [5.508, 2.968, 6.38], [0.671, 8.021, 12.149], [10.183, 0.298, 5.913], [0.75, 9.684, 6.476], [4.953, 0.424, 5.845], [7.86, 7.217, 9.835], [9.308, 1.839, 7.861], [0.988, 4.113, 10.865], [9.787, 10.516, 10.212], [4.161, 3.658, 12.251], [0.666, 5.363, 5.404], [6.073, 1.426, 6.527], [3.725, 6.947, 6.71], [9.153, 5.271, 6.678], [5.13, 4.514, 8.518], [2.035, 4.885, 9.807], [10.183, 6.712, 12.016], [10.303, 4.247, 6.219], [4.221, 5.457, 6.252], [10.213, 3.539, 9.962], [0.755, 0.109, 9.456], [8.827, 9.252, 12.491], [6.338, 4.757, 9.608], [3.804, 10.355, 8.111], [9.546, 6.616, 13.479], [2.442, 7.147, 5.774], [4.506, 8.368, 6.472], [0.769, 9.697, 8.109], [0.193, 8.203, 6.01], [8.616, 9.545, 14.104], [9.933, 9.075, 14.859], [7.91, 7.113, 8.173], [4.909, 0.551, 9.061], [3.317, 8.166, 11.628], [7.689, 4.542, 8.744], [4.395, 1.96, 9.808], [3.37, 6.848, 8.306], [7.363, 8.658, 14.758], [9.126, 6.758, 10.757], [8.535, 9.887, 11.038], [1.021, 6.922, 23.946], [1.013, 2.919, 22.377], [1.021, 5.445, 22.562], [4.519, 1.668, 23.958], [2.402, 1.803, 19.872], [4.67, 2.105, 16.457], [2.771, 5.771, 24.378], [1.036, 3.228, 20.211], [6.322, 9.33, 20.776], [6.123, 3.472, 16.114], [6.268, 4.331, 22.852], [6.271, 0.519, 24.384], [1.017, 1.664, 23.957], [8.017, 10.698, 22.563], [6.248, 3.782, 20.517], [4.61, 9.198, 18.68], [2.775, 4.15, 20.764], [10.261, 4.203, 15.666], [4.357, 7.751, 20.185], [4.303, 2.918, 20.199], [8.02, 6.92, 23.948], [4.516, 8.168, 22.37], [1.019, 10.7, 22.556], [9.916, 5.586, 18.162], [2.768, 2.961, 24.332], [8.014, 2.921, 22.372], [3.385, 3.379, 15.333], [9.58, 10.648, 19.127], [6.272, 8.211, 24.325], [8.018, 1.669, 23.956], [4.52, 10.696, 22.569], [2.769, 4.329, 22.856], [7.726, 1.329, 19.416], [5.892, 6.892, 16.384], [2.801, 9.342, 20.698], [4.336, 3.363, 18.278], [6.269, 9.582, 22.853], [9.768, 9.585, 22.842], [6.282, 10.463, 19.005], [1.572, 3.614, 16.306], [10.037, 1.83, 20.111], [4.52, 6.915, 23.953], [2.763, 8.214, 24.323], [9.762, 2.965, 24.334], [8.015, 8.171, 22.363], [1.054, 8.023, 20.171], [9.501, 6.837, 19.659], [9.77, 5.776, 24.376], [4.518, 5.444, 22.562], [7.503, 5.386, 14.638], [9.77, 8.216, 24.313], [3.015, 10.596, 19.081], [4.516, 2.917, 22.373], [2.768, 9.582, 22.848], [2.604, 6.924, 20.607], [0.806, 3.948, 18.26], [6.259, 6.835, 19.975], [9.744, 9.244, 20.735], [7.898, 7.968, 20.306], [9.77, 0.521, 24.374], [6.269, 5.769, 24.376], [1.042, 9.72, 18.828], [1.191, 1.893, 15.366], [8.215, 3.097, 20.201], [2.764, 0.519, 24.377], [9.72, 0.695, 17.285], [8.019, 5.448, 22.56], [1.021, 8.17, 22.359], [6.266, 2.962, 24.327], [9.767, 4.333, 22.857], [6.156, 0.723, 17.146], [7.982, 9.249, 18.74], [2.373, 5.524, 16.429], [8.287, 2.141, 15.995], [4.698, 1.034, 14.868], [7.385, 0.48, 11.374], [5.027, 5.032, 14.21], [7.486, 7.046, 15.556], [5.415, 9.408, 12.733], [1.11, 9.977, 16.054], [9.348, 5.479, 14.801], [8.233, 0.595, 14.341], [1.168, 6.855, 18.334], [9.822, 4.289, 20.745], [9.028, 6.455, 16.577], [4.936, 9.217, 15.819], [4.795, 1.023, 19.856], [3.198, 0.737, 17.22], [2.778, 1.7, 13.37], [8.378, 4.216, 18.482], [5.97, 5.182, 18.051], [1.549, 2.932, 11.754]]}, "run_times": ["melt and quench of 2 cells with the learned potential PET-MAD, 64 runs (164 atoms): 3,773 to 7,438 s each on 4 vCPUs (AMD EPYC).", "r²SCAN relaxation, 128 runs (164 atoms): 340 to 8,489 s each on 16 vCPUs (AMD EPYC, Intel Xeon).", "HSE06 single point, 4 runs (164 atoms): 819 to 1,460 s each on 16 vCPUs (AMD EPYC)."]}